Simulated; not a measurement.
{"formula": "Na2PtBr6", "space_group": "R-3", "property": "spin–orbit splittings at the band edges", "method": {"name": "r²SCAN with spin–orbit coupling", "program": "dft", "known_error": "In our tests on 11 semiconductors with no atom heavier than tellurium, r²SCAN's split-off energies were typically 5% under the measured ones (in Carrier and Wei, arXiv:cond-mat/0403409), while its gaps are usually too narrow, and its spin splittings have had only one test against measurement (Sakano et al., arXiv:1205.3005)."}, "notes": ["The bands, and so the gap, were made self-consistent with spin–orbit coupling, with no atom moved.", "The crystal has an inversion, which with time reversal keeps every level twofold, so no band's spins are split.", "Coordinates of k are in the reciprocal axes of the conventional cell.", "The remaining notes are on the crystal's structure and ground state.", "In our tests on compounds of Rh, Ir, Pd, Pt or Au with oxygen or a halogen, the gap in r²SCAN+rVV10 was typically 30 to 50% narrower than HSE06's, which may itself be too wide."], "structure": {"cell": {"a": 7.016, "c": 17.403}, "sites": [["Na", "6c", 0, 0, 0.3078], ["Pt", "3a", 0, 0, 0], ["Br", "18f", 0.0451, 0.3084, 0.0834]], "relaxed_in": "r²SCAN+rVV10", "starting_structure": "a calculated one, made by putting other elements into a structure from the Materials Project or the Crystallography Open Database and relaxing it with the learned potential PET-OMat"}, "values": {"r²SCAN_gap_without_the_coupling_eV": 1.92, "r²SCAN_gap_with_the_coupling_eV": 1.84, "valence_top_at": "near k = (0.54, −0.46, 0.66)", "conduction_bottom_at": "zone-boundary point k = (0, 0.5, 1)", "valence_spin_splitting_meV": 0, "valence_spin_splitting_coefficient_α_eV_Å": 0, "conduction_spin_splitting_meV": 0, "conduction_spin_splitting_coefficient_α_eV_Å": 0}, "ground_state": {"method": "r²SCAN+rVV10", "program": "dft", "energy_above_hull_meV_per_atom": 6, "magnetic_order": "none"}, "notes_on_the_results": {"notes": ["Without the coupling, neither edge is a threefold level that lies clear of the other bands, so no split-off energy is given.", "The remaining notes are on the crystal's structure and ground state.", "The crystal lies 6 meV per atom above another structure of this formula, one built by analogy with a form of Na₂PtCl₆, in space group P2_1/c."]}, "run_times": {"this_property": ["r²SCAN single point, 2 runs (9 atoms): 9 s (50 k-points) and 17 s (162 k-points) on 4 vCPUs (Intel Xeon).", "r²SCAN single point with band energies, 2 runs (9 atoms, 50 k-points): 7 s (bands at 7 k-points) and 10 s (bands at 41 k-points) on 4 vCPUs (Intel Xeon).", "r²SCAN+SOC single point with band energies (9 atoms, 50 k-points, with a search for the band edges over many further k-points): 12 s on 16 vCPUs (Intel Xeon).", "Together these used 6.1 vCPU-minutes."]}}